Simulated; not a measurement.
{"formula": "Sr2Rh7P6", "space_group": "P-42_1m", "property": "relaxed structure and formation energy", "method": {"name": "r²SCAN", "program": "dft", "known_error": "On compounds other than oxides and halides in our tests, it missed measured formation enthalpies by 0.06 eV per atom and volumes by 1.6% on average. Its competing phases and elements may have used any of our builds. Put on one zero, their energies agreed within 0.13 meV per atom in nine of ten, but about one magnetic run in fifty ended in another state."}, "notes": ["A learned potential took the relaxation's first steps, and DFT finished it. No distortion of lower symmetry was looked for, except any that an order of spins or orbitals brings, so the crystal may be unstable against one.", "The hull is built from a list of measured and predicted phases of these elements, in the same method. Most of those were relaxed by a learned potential and then loosely by DFT, which in a few left the potential's cell as it was.", "In our tests the cohesive energies of 22 transition metals missed by 0.4 eV per atom on average, and a compound carries its elements' errors in proportion.", "The states at the Fermi level are averaged over about 0.1 eV.", "A label such as Rh1 counts that element's sites, in the structure's order.", "The formation energy is relative to fcc Sr (ferromagnetic in r²SCAN, unlike the real metal; the moments lower that metal by about 8 meV per Sr atom), fcc Rh and black P (measured enthalpies usually start from red P or else from white P, which lies higher).", "Our list of phases has no other structure of this formula, so none was compared."], "structure": {"cell": {"a": 11.116, "c": 4.107}, "sites": [["Sr", "4e", 0.161, 0.661, 0.2495], ["Rh", "2a", 0, 0, 0], ["Rh", "4e", 0.3469, 0.8469, 0.7384], ["Rh", "8f", 0.0374, 0.2233, 0.7526], ["P", "4e", 0.4272, 0.9272, 0.236], ["P", "8f", 0.1113, 0.1422, 0.2735]], "relaxed_in": "r²SCAN", "before_relaxation": {"source": "a measured one from the Crystallography Open Database", "space_group": "P-42_1m", "cell": {"a": 11.08, "c": 4.098}, "sites": [["Sr", "4e", 0.1613, 0.6613, 0.2483], ["Rh", "2a", 0, 0, 0], ["Rh", "4e", 0.3473, 0.8473, 0.7358], ["Rh", "8f", 0.0377, 0.2236, 0.7562], ["P", "4e", 0.428, 0.928, 0.235], ["P", "8f", 0.1109, 0.1415, 0.2769]]}}, "values": {"formation_energy_eV_per_atom": -1.004, "energy_above_hull_meV_per_atom": 7, "cohesive_energy_eV_per_atom": 5.14, "band_gap_eV": 0.0, "states_at_fermi_level_per_eV_per_atom": 0.47, "unenhanced_sommerfeld_coefficient_mJ_per_K2_per_mol_of_atoms": 1.1, "density_g_per_cm3": 7.08, "volume_Å3_per_atom": 16.91, "magnetic_order": "none", "dimensions_of_bonding": 3, "is_polar": false, "nearest_neighbours_Å": {"P–P": 2.29, "Rh–P": 2.3, "Sr–P": 3.21}, "neighbours": {"Sr": "8 P at 3.21 to 3.49 Å and 10 Rh at 3.27 to 3.60 Å [2 more P at 3.74 Å]", "Rh1": "4 P at 2.30 Å and 4 Rh at 2.71 Å [RhP₄ tetrahedron, angles 104 to 122°]", "Rh2": "4 P (2 at 2.32, 1 at 2.40 and 1 at 2.42 Å) and 4 Rh (2 at 2.76 and 2 at 2.81 Å) [RhP₄ tetrahedron, angles 106 to 117°]", "Rh3": "4 P at 2.30 to 2.46 Å and 3 Rh (1 at 2.71, 1 at 2.76 and 1 at 2.81 Å) [RhP₄, with angles of 93 to 132°]", "P1": "1 P at 2.29 Å, 4 Rh (2 at 2.30, 1 at 2.40 and 1 at 2.42 Å) and 4 Sr (2 at 3.42 and 2 at 3.49 Å)", "P2": "5 Rh at 2.30 to 2.46 Å and 2 Sr at 3.21 and 3.33 Å"}, "lowest_mixture_of_other_formulas": [{"formula": "SrRh2P2", "space_group": "P3_221", "share_of_atoms": 0.667, "formation_energy_eV_per_atom": -1.105, "structure_is_by_analogy": true}, {"formula": "Rh2P", "space_group": "Fm-3m", "share_of_atoms": 0.267, "formation_energy_eV_per_atom": -0.844, "structure_is_from": "the Materials Project"}, {"formula": "RhP2", "space_group": "P2_1/c", "share_of_atoms": 0.067, "formation_energy_eV_per_atom": -0.741, "structure_is_from": "the Materials Project"}], "energy_above_that_mixture_meV_per_atom": 7}, "measured": ["Measured at an unlisted temperature: a = 11.080 Å and c = 4.098 Å (Wurth and Mewis, Zeitschrift für anorganische und allgemeine Chemie 625, 1486, 1999; COD 1522252). The relaxed volume is 0.9% larger. In the measured cell, the relaxed fractional coordinates put every atom within 0.02 Å of its measured place.", "Measured: volume 16.77 Å³/atom (diffraction)."], "notes_on_the_results": {"notes": ["Through its 8 P, Sr shares faces with 3 Sr, edges with 2 Sr and 10 Rh, and corners with 16 Rh. Through its 4 P, Rh1 shares edges with 4 Rh, and corners with 8 Sr and 8 Rh (Rh–P–Rh 119 to 140°). Through its 4 P, Rh2 shares edges with 4 Sr and 4 Rh, and corners with 4 Sr and 6 Rh (Rh–P–Rh 117 to 140°). Through its 4 P, Rh3 shares edges with 3 Sr and 3 Rh, and corners with 4 Sr and 9 Rh (Rh–P–Rh 110 to 136°).", "The relaxed crystal is itself among the listed phases, one from the Materials Project, and the Materials Project or the COD lists a sample in its space group.", "No lower state came from starting with parallel or opposed spins."]}, "run_times": {"relaxation_and_ground_state": ["The learned potential PET-MAD, first guess at the structure, which DFT may not use (30 atoms): 18 s on 4 vCPUs (Intel Xeon).", "r²SCAN single point, 2 runs (30 atoms): 56 s (80 k-points, light settings) and 60 s (16 k-points, spin-polarised) on 4 vCPUs (AMD EPYC).", "r²SCAN single point, 11 runs: from 20 s (30 atoms, 108 k-points, light settings) to 58 s (60 atoms, 54 k-points, spin-polarised, light settings) on 16 vCPUs (AMD EPYC), summing to 7.4 min.", "r²SCAN relaxation (30 atoms, 80 k-points, 7 steps): 56 s on 16 vCPUs (AMD EPYC).", "r²SCAN single point with band energies (30 atoms, 90 k-points, bands at 72 k-points): 65 s on 16 vCPUs (AMD EPYC).", "Together these used 2.7 vCPU-hours."]}}